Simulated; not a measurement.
{"formula": "La2Si2O7", "space_group": "P-1", "property": "barrier to an ion's migration", "of": {"ion": "La", "charge": 3, "mechanism": "vacancy", "path": "the easiest"}, "method": {"name": "r²SCAN in a supercell, on paths from nudged elastic bands in the learned potential PET-MAD", "program": "The DFT code, with UPET 0.3.1 and ASE 3.30 for the paths"}, "notes": ["The barrier is the least energy, above the lowest form of one isolated vacancy, at which the hops that were found join into an endless path. The energy to make the vacancy, its binding to other defects, and zero-point motion are left out.", "The supercell has 88 atoms and repeats every 9.6 Å, with the crystal's lattice held. The vacancy is made by removing La³⁺, against a uniform background charge, so no polaron goes with it. A real vacancy may take a lower charge than that.", "The potential's own figures come from structures that the learned potential PET-MAD relaxed and DFT didn't. The potential was trained on r²SCAN, and has no notion of charge.", "Within one search, any second potential only recalculates the energies, with no atom moved, and its figures aren't given here.", "An element's sites are numbered in the order in which the structure lists them.", "The search follows a limited number of forms and hops, and can miss a lower path.", "Fixed settings of the search for hops, unless a run says otherwise: BFGS relaxes the defect's forms to 0.015 eV/Å or for 150 steps, whichever comes first. Each hop is first relaxed halfway along, in up to 5 of the roomiest ways past the atoms in between. Only hops that may bear on a barrier, and a few more, get a band, by one of those ways. Another way gets one only if its middle lies below that band's top, so a lower way can be missed. A band starts with 5 to 9 images between its ends, and has springs of 1 eV/Å² and the improved tangent. FIRE moves it to 0.3 eV/Å or for 25 steps, and then, with its top image climbing and looser limits for the others, to 0.04 eV/Å or for 80 steps. A band that passes a resting place is split there. A top image that hasn't settled is then moved on its own, by BFGS. A hop is given up if its ends relax to other places, if over 0.12 eV/Å is left on its top image, or if an atom jumps over 2.2 Å between images. In a larger cell BFGS relaxes each form and saddle to 0.01 eV/Å or for 110 steps, with a saddle kept from moving along its band. Any band still running 120 minutes into the search is stopped, and so is any relaxation at 180 minutes.", "Fixed settings of DFT's correction of a hop: it takes up to 10 quasi-Newton steps, which start from the potential's force constants and move no atom over 0.2 Å. They end once the next is predicted to change the energy by under 0.02 eV, or 0.06 after the last that is allowed, and that change is added. A saddle whose first forces reach 0.15 eV/Å (rms) is also tested by a step off it, if any step is left.", "The remaining notes are on the crystal's structure and ground state.", "The gap in r²SCAN is typically 20 to 30% too narrow, by our tests."], "caution": "Some of these results are doubtful; see the notes after them.", "structure": {"cell": {"a": 6.82, "b": 6.875, "c": 12.517, "alpha": 82.84, "beta": 88.3, "gamma": 88.88}, "sites": [["La", "2i", 0.0809, 0.3337, 0.1558], ["La", "2i", 0.2377, 0.7152, 0.3517], ["La", "2i", 0.3226, 0.2631, 0.8615], ["La", "2i", 0.3692, 0.8671, 0.6394], ["Si", "2i", 0.1625, 0.8141, 0.0885], ["Si", "2i", 0.1634, 0.1942, 0.4118], ["Si", "2i", 0.2268, 0.3956, 0.6068], ["Si", "2i", 0.4302, 0.7844, 0.8962], ["O", "2i", 0.0037, 0.3266, 0.9517], ["O", "2i", 0.0182, 0.8663, 0.6546], ["O", "2i", 0.0608, 0.9817, 0.1499], ["O", "2i", 0.0766, 0.4155, 0.7086], ["O", "2i", 0.0926, 0.2832, 0.5242], ["O", "2i", 0.2937, 0.6384, 0.8385], ["O", "2i", 0.2974, 0.3521, 0.3363], ["O", "2i", 0.2995, 0.9035, 0.9827], ["O", "2i", 0.3035, 0.5971, 0.5423], ["O", "2i", 0.3085, 0.67, 0.1655], ["O", "2i", 0.3072, 0.0053, 0.447], ["O", "2i", 0.3804, 0.3151, 0.045], ["O", "2i", 0.4026, 0.2505, 0.6531], ["O", "2i", 0.4886, 0.9621, 0.8039]], "relaxed_in": "r²SCAN", "starting_structure": "a measured one from the Crystallography Open Database"}, "values": {"barrier_eV": 2.91, "path_crosses_the_crystal": "along [1 0 −1]", "hops_calculated_in_DFT": [{"between": "La2 and La3", "length_Å": 3.95, "direction": "along [2 0 −1]", "saddle_above_the_lowest_form_eV": 2.01}, {"between": "La4 and La3", "length_Å": 4.13, "saddle_above_the_lowest_form_eV": 2.12}, {"between": "La4 and La1", "length_Å": 4.09, "direction": "along [2 1 −1]", "saddle_above_the_lowest_form_eV": 2.23}, {"between": "La2 and La4", "length_Å": 4.0, "direction": "along [112]", "saddle_above_the_lowest_form_eV": 2.61}, {"between": "La3 and La1", "length_Å": 4.07, "saddle_above_the_lowest_form_eV": 2.91}, {"between": "La3 and La1", "length_Å": 3.86, "saddle_above_the_lowest_form_eV": 2.98}, {"between": "La4 and La3", "length_Å": 4.71, "saddle_above_the_lowest_form_eV": 3.01}, {"between": "La2 and La4", "length_Å": 4.77, "saddle_above_the_lowest_form_eV": 3.37}, {"between": "La2 and La1", "length_Å": 4.76, "saddle_above_the_lowest_form_eV": 3.52}, {"between": "La2 and La1", "length_Å": 3.99, "saddle_above_the_lowest_form_eV": 3.64}], "energy_above_the_lowest_form_eV": {"La2": 0.0, "La4": 0.08, "La3": 0.13, "La1": 0.61}, "neighbours_of_the_moving_ion": {"at_the_limiting_saddle": "3 O at 2.19 to 2.35 Å, 3 more O at 2.69 to 3.09 Å and 3 Si at 3.17 to 3.22 Å", "nearest_other_atom_there": "O at 3.45 Å", "nearest_O_there_had_they_not_moved": "1.39 to 2.68 Å", "nearest_O_when_it_is_on_its_lattice_site": "9 at 2.44 to 2.83 Å"}, "by_the_learned_potential_alone": {"barrier_without_size_correction_eV": null, "energies_along_the_limiting_hop_without_size_correction_eV": [0.16, 0.48, 1.23, 2.19, 2.85, 2.44, 1.9, 1.07, 0.63], "limiting_hop_bows_by_Å": 0.2}}, "ground_state": {"method": "r²SCAN", "program": "dft", "energy_above_hull_meV_per_atom": 0, "magnetic_order": "none"}, "notes_on_the_results": {"notes": ["As the potential relaxes it in this supercell, without DFT, the vacancy is lowest at La2. It is 0.13 eV higher at La4, 0.16 eV higher at La3 and 0.63 eV higher at La1.", "The barrier isn't corrected for the strain between the defect and its periodic copies, which is often worth 0.1 eV. The potential's correction, from a cell of 264 atoms (13.8 Å), wasn't applied, since its energies shift there against each other by up to 0.81 eV, which is more than strain would explain, so the cell's size may matter more than usual. By a sum over point charges, the charge's interaction with its copies makes the barrier too high by about 1.0 eV divided by the static permittivity, which wasn't calculated.", "On the potential's vacancy and saddle, r²SCAN found forces of 0.20 eV/Å (rms). Relaxing them in r²SCAN moved atoms by up to 0.10 Å. That took 1 step for the vacancy and 1 step for the saddle.", "Of 24 candidate hops, the potential has a finished band for 18. With no correction for the cell's size, it has the limiting hop's top at 2.85 eV. The lowest hops that this calculation left to the potential are one from La2 to La4, of 3.98 Å along [110], with its top at 3.48 eV; one from La4 to La4, of 4.11 Å along [1 1 −1], at 3.60 eV; one from La2 to La4, of 5.00 Å, at 3.85 eV. Those with no finished band include one from La2 to La2, of 5.74 Å, whose roughly relaxed middle lies at 4.98 eV.", "Joining hops into one network in all three directions takes 3.52 eV, by a calculation that rests partly on structures which only the potential relaxed.", "The potential's own barrier has no value, since the vacancy's forms shift against each other by 0.16 eV between supercells of 88 and 264 atoms. Taken as they stand, its energies give 2.85 eV in this supercell."]}, "run_times": {"this_property": ["The learned potential PET-MAD, relaxations and nudged elastic bands for a vacancy's hops, then single points of the smaller cell in PET-OMat (87 atoms, at least 18 paths, minima and saddles relaxed again with 263 atoms): 30 min on 16 vCPUs (AMD EPYC).", "The learned potential PET-MAD, finite-difference Hessian to precondition DFT's steps, 14 runs (87 atoms): 74 s to 2.2 min each on 4 vCPUs (AMD EPYC), summing to 24 min.", "r²SCAN single point, 39 runs (87 atoms, 1 k-point, charged cell): 14 to 31 s each on 4 vCPUs (AMD EPYC), summing to 16 min.", "Together these used 11 vCPU-hours."]}}